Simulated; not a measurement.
{"formula": "C24H34Cl4N2O4Ti", "space_group": "P-1", "property": "band gap", "method": {"name": "HSE06, without phonons or spin–orbit coupling, but for the values that name the coupling", "program": "dft", "known_error": ""}, "notes": ["Coordinates of k are in the reciprocal axes of the conventional cell."], "structure": {"cell": {"a": 8.367, "b": 9.444, "c": 10.092, "alpha": 85.93, "beta": 66.63, "gamma": 66.55}, "sites": [["N", "2i", 0.2226, 0.2072, 0.1771], ["H", "2i", 0.0399, 0.2527, 0.7506], ["H", "2i", 0.0533, 0.0758, 0.39], ["H", "2i", 0.1386, 0.105, 0.5173], ["H", "2i", 0.1227, 0.4632, 0.6209], ["H", "2i", 0.1629, 0.1443, 0.1499], ["H", "2i", 0.2097, 0.7503, 0.3253], ["H", "2i", 0.2169, 0.3976, 0.3727], ["H", "2i", 0.267, 0.7764, 0.4723], ["H", "2i", 0.2698, 0.5966, 0.7074], ["H", "2i", 0.3222, 0.3761, 0.1201], ["H", "2i", 0.3337, 0.586, 0.3978], ["H", "2i", 0.3314, 0.5209, 0.9282], ["H", "2i", 0.3593, 0.2466, 0.443], ["H", "2i", 0.3907, 0.9194, 0.23], ["H", "2i", 0.4614, 0.2808, 0.2616], ["H", "2i", 0.4431, 0.9931, 0.8275], ["H", "2i", 0.4719, 0.9631, 0.3539], ["Ti", "1a", 0, 0, 0], ["C", "2i", 0.0977, 0.1544, 0.4278], ["C", "2i", 0.1056, 0.3105, 0.7875], ["C", "2i", 0.1388, 0.2664, 0.9129], ["C", "2i", 0.1543, 0.4269, 0.7151], ["C", "2i", 0.2242, 0.704, 0.4247], ["C", "2i", 0.2228, 0.3434, 0.9636], ["C", "2i", 0.238, 0.5027, 0.7633], ["C", "2i", 0.2586, 0.3096, 0.0915], ["C", "2i", 0.2714, 0.4608, 0.8866], ["C", "2i", 0.2715, 0.1643, 0.3046], ["C", "2i", 0.3303, 0.2811, 0.3467], ["C", "2i", 0.4329, 0.0023, 0.2624], ["O", "2i", 0.0525, 0.6968, 0.5258], ["O", "2i", 0.0944, 0.1568, 0.9843], ["Cl", "2i", 0.1659, 0.927, 0.7479], ["Cl", "2i", 0.2686, 0.8193, 0.0393]], "relaxed_in": "r²SCAN+rVV10", "starting_structure": "a measured one from the Crystallography Open Database"}, "values": {"band_gap_eV": 2.77, "gap_type": "indirect", "valence_top_at": "zone-boundary point k = (0.5, 0.5, 0.5)", "conduction_bottom_at": "zone-boundary point k = (0.5, 0, 0)", "least_direct_gap_eV": 2.88, "least_direct_gap_at": "zone-boundary point k = (0.5, 0, 0)", "band_gap_with_spin_orbit_eV": 2.77}, "ground_state": {"method": "r²SCAN+rVV10", "program": "dft", "energy_above_hull_meV_per_atom": 159, "band_gap_eV": 2.07, "magnetic_order": "none"}, "notes_on_the_results": {"notes": ["Spin–orbit coupling doesn't change the gap in r²SCAN on this structure, and so is taken not to change HSE06's."]}, "run_times": {"this_property": ["HSE06 single point with band energies (69 atoms, 18 k-points, bands at 8 k-points): 57 s on 32 vCPUs (Intel Xeon).", "r²SCAN single point, 2 runs (69 atoms): 14 s (18 k-points) and 32 s (75 k-points) on 16 vCPUs (Intel Xeon).", "r²SCAN single point with band energies, 3 runs (69 atoms, 18 k-points): from 15 s (bands at 63 k-points) to 41 s (bands at 45 k-points) on 16 vCPUs, summing to 86 s.", "r²SCAN+SOC single point with band energies (69 atoms, 18 k-points, with a search for the band edges over many further k-points): 36 s on 16 vCPUs (Intel Xeon).", "Together these used 75 vCPU-minutes.", "Of these, the runs added for a study of the band edges with spin–orbit coupling (methods run: r²SCAN, r²SCAN+SOC) used 45 vCPU-minutes.", "A calculation may also rest on runs that weren't added for it."]}}